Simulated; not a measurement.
{"formula": "Zr2TiNb", "space_group": "Fm-3m", "property": "magnetocrystalline anisotropy and orbital moments", "method": {"name": "r²SCAN with spin–orbit coupling, by second variation with a local stand-in for r²SCAN's exchange–correlation kernel in the spins' response", "program": "dft", "known_error": "We haven't tested its orbital moments against measurements."}, "notes": ["In the calculated order, spins are opposed in all of the Nb–Ti pairs at 3.47 Å and in none of the Nb–Nb pairs at 4.90 Å. The real crystal's pattern can be another.", "Orbital moments are means over a site's atoms, within atomic spheres, in second variation, and positive where parallel to the atom's spin.", "The finest k-mesh has 432 points, with 58 empty bands and a smearing of 0.1 eV.", "The remaining notes are on the crystal's structure and ground state.", "r²SCAN can give a metal moments that are too large, or that the real one lacks, and can choose the wrong order."], "structure": {"cell": {"a": 6.936}, "sites": [["Zr", "8c", 0.25, 0.25, 0.25], ["Ti", "4a", 0, 0, 0], ["Nb", "4b", 0.5, 0.5, 0.5]], "relaxed_in": "r²SCAN", "starting_structure": "a calculated one from the Alexandria database"}, "values": {"anisotropy_constant_MJ_per_m3": null, "spin_magnetisation_T": 0.12, "orbital_moments_μB": {"spins along a": {"Ti": -0.023, "Nb": -0.031}}}, "ground_state": {"method": "r²SCAN", "program": "dft", "energy_above_hull_meV_per_atom": 78, "magnetic_order": "ferrimagnetic"}, "notes_on_the_results": {"notes": ["Spin–orbit coupling is added to the collinear state by second variation. In r²SCAN the spin moments within atomic spheres are Zr 0.18, Ti 1.42, Nb −1.20 μB.", "The crystal and its order are cubic, so to second order in the coupling no direction is favoured. The fourth-order constant that is left isn't calculated. In a metal it is usually some hundredths of a MJ/m³, but can be much more where an atom has a large orbital moment."]}, "run_times": {"this_property": ["r²SCAN single point with force-theorem magnetic anisotropy (4 atoms, 432 k-points, spin-polarised): 20 s on 4 vCPUs (Intel Xeon)."]}}